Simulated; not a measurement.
{"formula": "ZnSe", "space_group": "F-43m", "property": "a dopant's or impurity's charge states, levels and formation energy", "of": {"defect": "interstitial As"}, "series": ["Guests between the atoms in ZnSe (F-43m)", "As between the atoms in different crystals"], "results": {"r²SCAN": {"method": {"name": "r²SCAN supercell at one k-point, searched from several starting structures in PBEsol, corrected for its size, and set against HSE06's band edges, with the energies of the states that are stable or nearly so from a larger supercell of 128 atoms", "program": "VASP 6.6.1 for the supercells and the alignment of the band edges, and our DFT code for the host's permittivities, gap in HSE06 and competing phases, with our own scripts for the search, the relaxations and the size correction", "known_error": "As it's run here, against 10 measured levels of interstitials (all in Si or Ge), this method was 0.08 eV off on average, or 7% of the gap (18% at worst), where guessing mid-gap is 27% off. Any that it didn't find in the gap (2) count as at its edge. That passed our mark. The tests of the method as it's run here weren't blind: the calculation, and our rules for which values count, were refined after results on those cases had been seen, though nothing was fitted to them. Formation energies were checked only for 8 interstitial 3d metals in Si, and were 0.43 eV (16%) from measured ones on average, and mostly too low.", "formation_energies": "They are VASP's, all lowered by 0.02 eV, which is our DFT code's difference from it on single points at a charge of +1, each with its own elements. That is because VASP's PAW files here are lighter."}, "values": {"host_band_gap_in_HSE06_eV": 2.42, "stable_charges": [3, 2, 1, 0, -1], "further_charges_may_be_stable": true, "transition_levels": [{"charges": "+3/+2", "above_valence_band_eV": 0.3, "below_conduction_band_eV": 2.12}, {"charges": "+2/+1", "above_valence_band_eV": 0.34, "below_conduction_band_eV": 2.08}, {"charges": "+1/0", "above_valence_band_eV": 1.44, "below_conduction_band_eV": 0.98}, {"charges": "0/-1", "above_valence_band_eV": 1.64, "below_conduction_band_eV": 0.78}], "formation_energy_with_fermi_level_at_valence_band_top_eV": {"+3": 1.67, "+2": 1.97, "+1": 2.31, "0": 3.75, "-1": 5.38}, "formation_energy_with_fermi_level_in_mid_gap_eV": 3.52, "growth_for_these_energies": {"favours_the_defect": "most", "chemical_potentials_from_elements_at_0_K_eV": {"As": 0.0}, "in_equilibrium_with": ["elemental As"]}, "unpaired_electrons": {"+3": 0, "+2": 1, "+1": 0, "0": 1, "-1": 0}}, "bader_charges": {"method": "Bader's partition of r²SCAN's density in our DFT code, on VASP's structures and spins, in units of e. They are usually much smaller than formal charges.", "by_the_cell's_charge": {"+3": {"guest": 0.63, "nearest_neighbours": [{"element": "Se", "count": 4, "mean_charge": -0.67, "in_the_perfect_crystal": -0.84}]}, "+2": {"guest": 0.31, "nearest_neighbours": [{"element": "Zn", "count": 1, "mean_charge": 0.74, "in_the_perfect_crystal": 0.84}, {"element": "Se", "count": 2, "mean_charge": -0.62, "in_the_perfect_crystal": -0.84}]}, "+1": {"guest": 0.1, "nearest_neighbours": [{"element": "Zn", "count": 1, "mean_charge": 0.7, "in_the_perfect_crystal": 0.84}, {"element": "Se", "count": 2, "mean_charge": -0.67, "in_the_perfect_crystal": -0.84}]}, "0": {"guest": -0.27, "nearest_neighbours": [{"element": "Zn", "count": 3, "mean_charge": 0.79, "in_the_perfect_crystal": 0.84}, {"element": "Se", "count": 1, "mean_charge": -0.58, "in_the_perfect_crystal": -0.84}]}, "−1": {"guest": -0.49, "nearest_neighbours": [{"element": "Zn", "count": 3, "mean_charge": 0.77, "in_the_perfect_crystal": 0.84}, {"element": "Se", "count": 1, "mean_charge": -0.71, "in_the_perfect_crystal": -0.84}]}}}, "second_code": {"method": "Our DFT code repeated the stable states in r²SCAN as single points on VASP's structures and spins, with its own PAW files and its own energies of the elements. It then searched each for a lower electronic state, with the spin free and the atoms held. The structures, the band edges, any change in a larger supercell and any hydrogen-like estimate are taken from the first calculation, so those aren't checked.", "levels_above_valence_band": {"(+3/+2)": {"VASP_eV": 0.3, "dft_eV": 0.31, "difference_as_percent_of_the_gap": 0.5}, "(+2/+1)": {"VASP_eV": 0.34, "dft_eV": 0.35, "difference_as_percent_of_the_gap": 0.4}, "(+1/0)": {"VASP_eV": 1.44, "dft_eV": 1.45, "difference_as_percent_of_the_gap": 0.7}, "(0/−1)": {"VASP_eV": 1.64, "dft_eV": 1.63, "difference_as_percent_of_the_gap": -0.2}}, "formation_energy_from_the_elements_in_mid_gap": {"VASP_eV": 3.54, "dft_eV": 3.52, "difference_as_percent": -0.5}, "search_by_charge": {"+3": "It found no state more than 0.05 eV lower.", "+2": "It found no state more than 0.05 eV lower.", "+1": "It found no state more than 0.05 eV lower.", "0": "It found no state more than 0.05 eV lower.", "−1": "It found no state more than 0.05 eV lower."}}, "g0w0": {"method": "Our DFT code ran G₀W₀ from r²SCAN, without spin–orbit coupling, on the host's own cell, with a k-mesh of 4×4×4, and on the defect's closed shells, with the supercell's 54 sites and one k-point. A closed shell's quasiparticle gives the level with the atoms held, and our own code corrects that for the cell's size, taking its charge as a point. VASP's energy of the relaxation that follows is added where an electron leaves, and subtracted where one arrives. A level that takes several electrons at once is the mean of its steps. These levels weren't converged in the cell's size or checked against measurements, and a d or f level can depend strongly on the functional from which G₀W₀ starts.", "host's_gap_eV": 2.77, "levels": {"(+3/+2)": {"r²SCAN's_level_as_percent_of_HSE06's_gap": 12, "G₀W₀'s_level_above_its_valence_band_eV": 0.54, "as_percent_of_its_gap": 20, "steps": [{"from_charge": 3, "to_charge": 2, "G₀W₀'s_level_with_the_atoms_held_eV": 1.58, "r²SCAN's_relaxation_energy_eV": 1.01, "doubt": "Relaxed from its copy nearest the initial structure, the final state lies 0.11 eV higher in this supercell, so the relaxation energy is unsure by at least that difference. The guest has a host atom's site at a charge of +3 but not at +2, so this relaxation energy includes that rearrangement.", "change_in_a_larger_supercell_eV": -0.03}]}, "(+2/+1)": {"r²SCAN's_level_as_percent_of_HSE06's_gap": 14, "G₀W₀'s_level_above_its_valence_band_eV": 0.53, "as_percent_of_its_gap": 19, "steps": [{"from_charge": 1, "to_charge": 2, "G₀W₀'s_level_with_the_atoms_held_eV": 0.2, "r²SCAN's_relaxation_energy_eV": 0.35, "change_in_a_larger_supercell_eV": -0.02}]}, "(+1/0)": {"r²SCAN's_level_as_percent_of_HSE06's_gap": 59, "G₀W₀'s_level_above_its_valence_band_eV": 1.74, "as_percent_of_its_gap": 63, "steps": [{"from_charge": 1, "to_charge": 0, "G₀W₀'s_level_with_the_atoms_held_eV": 2.89, "r²SCAN's_relaxation_energy_eV": 1.0, "further_fall_to_the_orientation_as_found_eV": 0.28, "note": "That relaxation is to the final state as relaxed again from its copy nearest the initial structure. The further fall is probably an artefact of this supercell and its k-point. It enters the level as a relaxation does, since the larger supercell's change counts from the orientation as found.", "change_in_a_larger_supercell_eV": 0.14}]}, "(0/−1)": {"r²SCAN's_level_as_percent_of_HSE06's_gap": 68, "G₀W₀'s_level_above_its_valence_band_eV": 1.88, "as_percent_of_its_gap": 68, "steps": [{"from_charge": -1, "to_charge": 0, "G₀W₀'s_level_with_the_atoms_held_eV": 1.59, "r²SCAN's_relaxation_energy_eV": 0.34, "change_in_a_larger_supercell_eV": -0.05}]}}}}, "HSE06": {"method": {"name": "HSE06 supercell at one k-point, with the atoms relaxed from where r²SCAN left them after a search in PBEsol, and corrected for its size, with r²SCAN's changes of energy in a larger supercell of 128 atoms", "program": "Our DFT code, after the semilocal runs in VASP 6.6.1, with our own scripts for the search, the relaxations and the size correction", "known_error": "As it's run here, against 9 measured levels of interstitials (all in Si or Ge), this method was 0.13 eV off on average, or 12% of the gap (28% at worst), where guessing mid-gap is 26% off. Any that it didn't find in the gap (2) count as at its edge. That missed our pass mark, since it lacked over a fifth of the levels. It gave no value for 1 more. The tests of the method as it's run here weren't blind: the calculation, and our rules for which values count, were refined after results on those cases had been seen, though nothing was fitted to them."}, "values": {"host_band_gap_eV": 2.42, "stable_charges": [3, 1, 0, -1], "further_charges_may_be_stable": true, "transition_levels": [{"charges": "+3/+1", "above_valence_band_eV": 0.32, "below_conduction_band_eV": 2.1}, {"charges": "+1/0", "above_valence_band_eV": 1.53, "below_conduction_band_eV": 0.89}, {"charges": "0/-1", "above_valence_band_eV": 1.65, "below_conduction_band_eV": 0.77}]}}, "DD-RSH-CAM": {"method": {"name": "DD-RSH-CAM supercell at one k-point, with the atoms relaxed from where r²SCAN left them after a search in PBEsol, and corrected for its size, with r²SCAN's changes of energy in a larger supercell of 128 atoms", "program": "Our DFT code, after the semilocal runs in VASP 6.6.1, with our own scripts for the search, the relaxations and the size correction", "known_error": "As it's run here, against 9 measured levels of interstitials (all in Si or Ge), this method was 0.23 eV off on average, or 20% of the gap (54% at worst), and mostly too high, where guessing mid-gap is 26% off. Any that it didn't find in the gap (2) count as at its edge. That missed our pass mark, since it lacked over a fifth of the levels. It gave no value for 1 more. The tests of the method as it's run here weren't blind: the calculation, and our rules for which values count, were refined after results on those cases had been seen, though nothing was fitted to them."}, "values": {"host_band_gap_eV": 3.08, "stable_charges": [3, 1, 0, -1], "further_charges_may_be_stable": true, "transition_levels": [{"charges": "+3/+1", "above_valence_band_eV": 0.65, "below_conduction_band_eV": 2.43}, {"charges": "+1/0", "above_valence_band_eV": 1.89, "below_conduction_band_eV": 1.19}, {"charges": "0/-1", "above_valence_band_eV": 1.96, "below_conduction_band_eV": 1.12}]}}}, "agreement": "The functionals r²SCAN, HSE06 and DD-RSH-CAM agree that this defect can turn positive (a donor level) or negative (an acceptor level), but not on its charges: in r²SCAN it is stable at a charge of +3, +2, +1, 0 and −1; in HSE06 and DD-RSH-CAM at +3, +1, 0 and −1. A level counts here however deep it is, and needn't dope the crystal. Further charges may be stable in each. Of the levels that can be compared, (+3/+1) differs most: HSE06 and DD-RSH-CAM put it 13% and 21% of the way up their gaps, and differ by 8% of the gap. These results aren't independent: the hybrids start from r²SCAN's structures and spins, or from each other's, and try no other charge, and r²SCAN takes HSE06's band edges.", "formation_energy_from_the_elements_in_mid_gap": {"about": "The guest comes from its element at 0 K, and any atom that it replaces returns to its own, so no compound limits their chemical potentials. The Fermi level is in the middle of HSE06's gap, and each method has its own lowest charge there. The elements have r²SCAN's structures and magnetic orders in each method, but for weak moments and moves worth under 0.05 eV, and any change that r²SCAN found in a larger supercell is added in each. Unless it's noted otherwise, the r²SCAN and rev-vdW-DF2 values are VASP's, shifted by our DFT code's difference from it on single points in r²SCAN. The HSE06 value comes from the same code and supercells as its levels, with no dispersion forces. The rev-vdW-DF2 value comes from single points in VASP on r²SCAN's structures and spins, at each charge within 0.5 eV of the lowest in r²SCAN. HSE06's and rev-vdW-DF2's formation energies haven't been checked against measurements.", "r²SCAN": {"program": "VASP, shifted towards our DFT code", "charge": 1, "energy_eV": 3.52}, "HSE06": {"program": "our DFT code", "charge": 1, "energy_eV": 3.59, "by_charge_with_fermi_level_at_valence_band_top_eV": {"+3": 1.74, "+1": 2.38, "0": 3.91, "−1": 5.56}}, "rev-vdW-DF2": {"program": "VASP, shifted towards our DFT code", "charge": 1, "energy_eV": 3.25}, "agreement": {"on_the_sign": "they agree", "spread_eV": 0.34, "spread_as_percent_of_the_mean_size": 10}}, "explaining_quantities": {"about": "These are for the first supercell, and the charges that came out stable, except those whose energy is only an estimate. Each functional relaxes from the last one's structure, and stops once it's predicted to gain under 8 meV more (16 in r²SCAN, after its first step), so distances may be a few hundredths of an Å off its own minimum, or still the last one's. One k-point can split bonds that should be equal, by as much as 6% for a soft centre in a narrow gap, and so a splitting of that size doesn't show a real distortion. A guest's move off its site may be false too. Orbitals are Kohn–Sham ones at the supercell's one k-point, which misses the band edges, and count from that functional's own valence-band top with no correction for the cell's charge, so they aren't transition levels. The nearest atoms needn't all be bonded.", "host_band_edges_on_r²SCAN's_structure_with_the_mean_potentials_aligned": {"r²SCAN": {"valence_band_top_eV": 0.0, "conduction_band_bottom_eV": 1.86}, "HSE06": {"valence_band_top_eV": -0.34, "conduction_band_bottom_eV": 2.08}}, "host_static_permittivity_in_r²SCAN_principal_values": [9.5, 9.5, 9.5], "r²SCAN": {"moments_and_shares": "within VASP's atomic spheres", "by_charge": {"+3": {"nearest_atoms_Å": {"Se": [2.47, 2.48, 2.74, 2.75], "Zn": [3.03]}, "largest_move_of_a_host_atom_Å": 2.87, "the_cell's_moment_μB": 0, "highest_filled_orbital": {"eV": -0.08, "percent_on_the_guest": 15}, "lowest_empty_orbital": {"eV": 1.63, "percent_on_the_guest": 43}}, "+2": {"nearest_atoms_Å": {"Se": [2.41, 2.44], "Zn": [2.44, 2.96]}, "largest_move_of_a_host_atom_Å": 1.15, "the_cell's_moment_μB": 1, "moment_on_the_guest_μB": 0.24, "highest_filled_orbital": {"eV": 0.02, "percent_on_the_guest": 26}, "lowest_empty_orbital": {"eV": 0.64, "percent_on_the_guest": 32}}, "+1": {"nearest_atoms_Å": {"Zn": [2.29, 2.99], "Se": [2.43, 2.48]}, "largest_move_of_a_host_atom_Å": 1.13, "the_cell's_moment_μB": 0, "highest_filled_orbital": {"eV": 0.47, "percent_on_the_guest": 28}, "lowest_empty_orbital": {"eV": 2.18, "percent_on_the_guest": 38}}, "0": {"nearest_atoms_Å": {"Zn": [2.31, 2.54, 2.6], "Se": [2.35]}, "largest_move_of_a_host_atom_Å": 1.28, "the_cell's_moment_μB": 1, "moment_on_the_guest_μB": 0.23, "highest_filled_orbital": {"eV": 0.71, "percent_on_the_guest": 27}, "lowest_empty_orbital": {"eV": 1.34, "percent_on_the_guest": 32}}, "-1": {"nearest_atoms_Å": {"Zn": [2.29, 2.4, 2.4], "Se": [2.41]}, "largest_move_of_a_host_atom_Å": 1.54, "the_cell's_moment_μB": 0, "highest_filled_orbital": {"eV": 1.16, "percent_on_the_guest": 20}, "lowest_empty_orbital": {"eV": 2.99, "percent_on_the_guest": 0}}}}, "HSE06": {"moments_and_shares": "Hirshfeld's and Voronoi's, in our DFT code", "by_charge": {"+3": {"nearest_atoms_Å": {"Se": [2.45, 2.45, 2.7, 2.7], "Zn": [2.99]}, "largest_move_of_a_host_atom_Å": 2.86, "the_cell's_moment_μB": 0, "highest_filled_orbital": {"eV": 0.09, "percent_on_the_guest": 14}, "lowest_empty_orbital": {"eV": 2.32, "percent_on_the_guest": 43}}, "+1": {"nearest_atoms_Å": {"Zn": [2.32, 3.0], "Se": [2.42, 2.46]}, "largest_move_of_a_host_atom_Å": 1.14, "the_cell's_moment_μB": 0, "highest_filled_orbital": {"eV": 0.54, "percent_on_the_guest": 30}, "lowest_empty_orbital": {"eV": 2.91, "percent_on_the_guest": 34}}, "0": {"nearest_atoms_Å": {"Zn": [2.34, 2.55, 2.62], "Se": [2.35]}, "largest_move_of_a_host_atom_Å": 1.28, "the_cell's_moment_μB": 1, "moment_on_the_guest_μB": 0.39, "highest_filled_orbital": {"eV": 0.81, "percent_on_the_guest": 31}, "lowest_empty_orbital": {"eV": 1.96, "percent_on_the_guest": 34}}, "-1": {"nearest_atoms_Å": {"Zn": [2.31, 2.4, 2.4], "Se": [2.41]}, "largest_move_of_a_host_atom_Å": 1.57, "the_cell's_moment_μB": 0, "highest_filled_orbital": {"eV": 1.22, "percent_on_the_guest": 21}, "lowest_empty_orbital": {"eV": 3.61, "percent_on_the_guest": 0}}}}, "DD-RSH-CAM": {"moments_and_shares": "Hirshfeld's and Voronoi's, in our DFT code", "by_charge": {"+3": {"nearest_atoms_Å": {"Se": [2.44, 2.45, 2.71, 2.73], "Zn": [3.0]}, "largest_move_of_a_host_atom_Å": 2.85, "the_cell's_moment_μB": 0, "highest_filled_orbital": {"eV": 0.18, "percent_on_the_guest": 14}, "lowest_empty_orbital": {"eV": 2.74, "percent_on_the_guest": 43}}, "+1": {"nearest_atoms_Å": {"Zn": [2.33, 3.0], "Se": [2.41, 2.45]}, "largest_move_of_a_host_atom_Å": 1.19, "the_cell's_moment_μB": 0, "highest_filled_orbital": {"eV": 0.63, "percent_on_the_guest": 31}, "lowest_empty_orbital": {"eV": 3.45, "percent_on_the_guest": 34}}, "0": {"nearest_atoms_Å": {"Se": [2.34], "Zn": [2.36, 2.56, 2.64]}, "largest_move_of_a_host_atom_Å": 1.28, "the_cell's_moment_μB": 1, "moment_on_the_guest_μB": 0.41, "highest_filled_orbital": {"eV": 0.99, "percent_on_the_guest": 32}, "lowest_empty_orbital": {"eV": 2.47, "percent_on_the_guest": 36}}, "-1": {"nearest_atoms_Å": {"Zn": [2.32, 2.41, 2.41], "Se": [2.4]}, "largest_move_of_a_host_atom_Å": 1.56, "the_cell's_moment_μB": 0, "highest_filled_orbital": {"eV": 1.33, "percent_on_the_guest": 23}, "lowest_empty_orbital": {"eV": 4.24, "percent_on_the_guest": 0}}}}}, "structure": {"host": {"relaxed_in": "r²SCAN", "relaxed_by": "our DFT code", "cell": {"a": 5.667}, "sites": [["Zn", "4a", 0, 0, 0], ["Se", "4c", 0.25, 0.25, 0.25]], "starting_structure": "a measured one from the Crystallography Open Database"}, "defect_in_r²SCAN": {"supercell_vectors_Å": [[-8.5, 0.0, 8.5], [0.0, 8.5, 8.5], [-8.5, 8.5, 0.0]], "the_16_nearest_atoms_from_the_guest_by_charge_Å": {"+3": [["Se", -1.46, 1.37, -1.45], ["Se", 1.43, 1.43, 1.43], ["Se", -1.55, -1.72, 1.46], ["Se", 1.47, -1.74, -1.55], ["Zn", -0.04, -3.03, -0.04], ["Zn", -0.13, 2.77, 2.84], ["Zn", 2.81, -0.14, 2.81], ["Zn", 2.85, 2.78, -0.12], ["Zn", -2.89, 2.75, 0.06], ["Zn", 0.06, 2.76, -2.89], ["Zn", -2.87, -0.17, -2.87], ["Zn", 2.92, -0.07, -2.99], ["Zn", -2.99, -0.06, 2.92], ["Zn", 0.0, -3.05, 2.98], ["Zn", 2.98, -3.05, -0.01], ["Zn", -3.06, -3.05, -0.08]], "+2": [["Se", 0.63, -0.63, -2.24], ["Zn", -2.21, 0.83, -0.64], ["Se", 0.48, 2.28, 0.72], ["Zn", 1.97, -2.1, -0.67], ["Zn", 1.9, 0.81, 2.21], ["Se", -2.85, -0.76, 0.97], ["Zn", -1.02, -2.03, 2.19], ["Se", 3.29, -0.59, 0.74], ["Se", 0.37, -3.38, 0.69], ["Se", 0.36, -0.56, 3.55], ["Se", -2.61, 2.37, -2.25], ["Zn", 1.89, 1.01, -3.61], ["Zn", -1.08, -2.01, -3.54], ["Zn", 1.83, 3.7, -0.82], ["Zn", -1.15, 3.69, 2.18], ["Se", 3.28, 2.28, -2.12]], "+1": [["Zn", -2.07, 0.76, -0.61], ["Se", 0.87, -0.69, -2.16], ["Se", 0.61, 2.24, 0.87], ["Zn", 2.08, -2.09, -0.5], ["Zn", -0.94, -1.93, 2.25], ["Se", -2.83, -0.73, 1.16], ["Zn", 1.99, 0.79, 2.33], ["Se", 0.47, -3.38, 0.84], ["Se", 3.43, -0.6, 0.9], ["Se", 0.47, -0.56, 3.7], ["Zn", -0.9, -1.98, -3.38], ["Se", -2.57, 2.41, -2.1], ["Zn", 2.02, 1.02, -3.46], ["Zn", 1.92, 3.67, -0.65], ["Zn", -1.0, 3.63, 2.28], ["Se", -2.32, -3.33, -1.91]], "0": [["Zn", 0.74, 2.1, -0.63], ["Se", -1.61, 0.06, 1.71], ["Zn", -2.15, -1.16, -0.69], ["Zn", 0.68, -1.12, 2.25], ["Se", 2.09, 0.36, -2.07], ["Se", 2.11, -2.54, 0.8], ["Se", -0.76, -2.59, -2.12], ["Zn", 0.66, -1.07, -3.46], ["Zn", 3.48, -1.05, -0.63], ["Se", -0.79, 3.27, -2.05], ["Zn", 0.66, -3.91, -0.63], ["Se", 2.14, 3.3, 0.86], ["Zn", -2.4, 2.11, 2.48], ["Se", -3.56, 0.35, -2.01], ["Se", 2.06, 0.36, 3.62], ["Zn", -2.16, 1.78, -3.44]], "-1": [["Zn", 0.72, 2.06, -0.71], ["Zn", 0.85, -1.08, 1.96], ["Zn", -1.97, -1.08, -0.85], ["Se", -1.7, 0.05, 1.7], ["Se", 2.12, 0.32, -2.12], ["Se", -0.63, -2.64, -2.27], ["Se", 2.28, -2.64, 0.62], ["Zn", 0.78, -1.11, -3.58], ["Zn", 3.58, -1.11, -0.79], ["Zn", -2.32, 2.14, 2.31], ["Se", -0.68, 3.27, -2.23], ["Se", 2.23, 3.28, 0.68], ["Se", -3.44, 0.33, -2.2], ["Se", 2.2, 0.33, 3.45], ["Zn", 0.8, -3.95, -0.8], ["Se", -0.58, -2.52, 3.46]]}}}, "notes": {"on all the methods": ["Charges from +3 to −3 were calculated, in a supercell of 54 atoms whose images lie 12.0 Å apart. There, at one mean-value k-point, away from Γ, VASP relaxed 111 defect structures with PBEsol, and then, with r²SCAN, the best at each charge that the defect held. A relaxation stops, often at its first step in the second functional, once it is predicted to gain under 4 meV more in the first or 8 meV in the second (16 after its first step), and that gain is counted. One that runs out of steps may have up to 50 meV left. The size correction (after Kumagai and Oba) uses a static permittivity of 9.5. Of the structures in PBEsol, 60 began from random places, at charges of +3, +2, +1, 0 and −1. Where PBEsol left other forms near the best there, the lowest few were relaxed in r²SCAN too. Last, 13 in PBEsol began from the best structure of a nearby charge. That stage found no clearly lower state that is counted. Since the first supercell's size can decide between close structures, one more of them, at a charge of 0, was relaxed in r²SCAN in a larger one too. No clearly lower state came of that.", "Only its likeliest places and some random ones were calculated, so a lower one may have been missed.", "A guest that takes a host atom's site, and leaves that atom between the others, can count as this defect too, but the search often misses such forms. The values aren't compared with those of the two as separate defects, which may cost less.", "At a charge of +3 it has in effect taken one Zn's site in the first supercell, so the atom without a site is the host's.", "Only the nearest neighbours are listed, so longer bonds may be left out.", "Every value leaves out spin–orbit coupling, which in r²SCAN narrows the host's gap by 0.12 eV (7%).", "The host was relaxed with its symmetry kept. On a coarser k-mesh that both codes took, VASP's gap with the supercell's PAW files differs from our DFT code's in HSE06 by −0.020 eV (−0.8%), and in DD-RSH-CAM by −0.033 eV (−1.1%).", "DD-RSH-CAM's share of exact exchange comes from the electronic permittivity in r²SCAN, and wasn't made self-consistent. Fitted to the screening in the random-phase approximation on r²SCAN's bands, its inverse range is 1.23 Å⁻¹.", "The search can still miss a lower structure. In 91 settled defects of a random sample, twelve further random starting structures at each charge that they held lowered the least energy at some Fermi level by over 0.1 eV in 11, in r²SCAN's first supercell. The median of those falls was 0.4 eV (17% of the gap), and the largest 1.9 eV. Counting unstable charges too, 27 of 424 states fell by over 0.1 eV. This record's values include no such further random structures.", "To scale any error here, 0.1 eV is 4.1% of this crystal's gap in HSE06. The tests and other runs of ours that the methods' notes cite mostly used earlier builds of the programs."], "on r²SCAN": ["Aligned by the mean electrostatic potential, HSE06's valence-band top lies 0.34 eV below r²SCAN's, and its conduction-band bottom 0.22 eV above r²SCAN's, whose gap is 1.86 eV with the supercell's settings. Unless it is said below, a deep level stays put while those edges move, so its depth changes by that edge's shift.", "With r²SCAN, VASP also relaxed the states that are stable or nearly so in a larger supercell, of 128 atoms whose images lie 16.0 Å apart, and corrected them likewise. That changed their energies by −0.02 eV at +3, −0.05 eV at +2, −0.07 eV at +1, +0.07 eV at 0 and +0.02 eV at −1. The results include those changes, while the structures and the relaxation that follows a capture are the first cell's. Any other charge takes the change of the nearest one that was repeated. Counting from the valence-band top, the first cell alone gave (+3/+2) at 0.33 eV; (+2/+1) at 0.36 eV; (+1/0) at 1.30 eV; (0/−1) at 1.69 eV. A still larger cell might move (+1/0) by up to as much again, either way.", "At a charge of −1, it has 3 Zn at 2.29 to 2.40 Å and 1 Se at 2.41 Å, and one Se atom has moved 1.5 Å away from it. At a charge of 0, with one unpaired electron and 69% of the atoms' spin on one As and one Se, it has 3 Zn at 2.31 to 2.60 Å and 1 Se at 2.35 Å, and one Se atom has moved 1.3 Å away from it. At a charge of +1, it has 1 Zn at 2.29 Å and 2 Se at 2.43 to 2.48 Å, and one Zn atom has moved 1.1 Å away from it. At a charge of +2, with one unpaired electron and 53% of the atoms' spin on one As and one Se, it has 2 Se at 2.41 to 2.44 Å and 1 Zn at 2.44 Å, and one Zn atom has moved 1.2 Å away from it. At a charge of +3, it has 4 Se at 2.47 to 2.75 Å, and one Zn atom has moved 2.9 Å away from it.", "At a charge of 0 the defect can capture a hole from the valence-band top, which frees 1.44 eV. Its luminescence isn't settled, since in one parabola the forces would account for under half of the relaxation within the cell (as where a bond forms or breaks, or more rarely where one k-point sets the two states' unlike orientations apart in energy). The atoms then move, by 18.4 amu^½ Å in mass-weighted distance. Any error in HSE06's gap passes into these energies. The two charges' structures weren't found in matching places and orientations, and copies that are alike in the crystal can differ in energy in this supercell at its one k-point. So the final state was relaxed again from its copy nearest the initial structure, and ended 0.06 eV higher.", "At a charge of −3 at least one starting structure didn't settle, or moved atoms too far out for this cell, and is left out. That near the valence-band top, and at so high a charge, (+3/+2) may not lie in the gap at all, given the error of the correction for the cell's size. The search stops at a charge of +3, though the defect may have more electrons to lose. So a level may be missing, and the formation energy too high where the Fermi level is low.", "These numbers aren't settled, and are only for information. With the Fermi level at the valence-band top, the formation energy came out at 13.88 eV at a charge of −3.", "With the Fermi level at the valence-band top, the formation energy is 10.32 eV at a charge of −2. By these runs that charge is never stable, and in a larger cell the defect may not keep it.", "The size correction reaches 1.9 eV in the first supercell, so the energy at a charge of +3 is less sure. The level (+3/+2) lies inside r²SCAN's own valence band, and would leave the gap if it moved with that edge to HSE06's. The level (+2/+1) lies inside r²SCAN's own valence band, and would leave the gap if it moved with that edge to HSE06's. The charges +2 and 0 are stable by 0.10 eV at most, which is within this method's error, so they may not all be stable. HSE06 often makes so wide a gap too narrow, by a few tenths of an eV or, in the widest, by over 2 eV, so levels may lie further from one edge or both than is given, and one just inside the true gap may be missed. The edges' error also passes into the formation energies of charged states, and of those with a shallow or localised carrier.", "The chemical potentials rest on energies at 0 K in r²SCAN, by our DFT code, of the elements, the host and any competing phases, each relaxed within its symmetry and searched for lower magnetic states in small cells. Those phases were picked from lists of known and predicted crystals by earlier calculations and learned potentials' estimates, so one may have been missed. Unmeasured cells that seem to be only the host with a little of the guest weren't counted."], "on HSE06": ["Our DFT code then relaxed the perfect cell and seven of the defect's structures in HSE06, on the same lattice. The perfect cell's atoms hardly moved. The valence-band top is the perfect cell's highest level, moved by HSE06's step from its k-point to the true top, and the gap of 2.4 eV is HSE06's by our DFT code.", "At each structure's end our DFT code searched for a lower electronic state, with the net spin free. The atoms were held in that search, so it can miss a state that is lower only once they have moved. For the states that count it found none more than 0.03 eV lower.", "With r²SCAN, VASP also relaxed the states that are stable or nearly so in a larger supercell, of 128 atoms whose images lie 16.0 Å apart, and corrected them likewise. That changed their energies by −0.02 eV at +3, −0.05 eV at +2, −0.07 eV at +1, +0.07 eV at 0 and +0.02 eV at −1. HSE06 wasn't run in that cell, and its energies at those charges are given the same changes. A still larger cell might move a level by up to as much again, either way. Any other charge takes the change of the nearest one that was repeated.", "As the Fermi level rises through the gap, the defect's charge goes from +3 to +1, then 0, then −1. (+3/+1) lies 0.32 eV above the valence-band top and 2.10 eV below the conduction-band bottom. It takes more than one electron at once, but there the charge +2 lies 0.02 eV higher, so near that a negative U isn't shown. (+1/0) lies 1.53 eV above the valence-band top and 0.89 eV below the conduction-band bottom. (0/−1) lies 1.65 eV above the valence-band top and 0.77 eV below the conduction-band bottom.", "Counting from the valence-band top, the study from r²SCAN's energies, in the same gap, has (+3/+2) at 0.30 eV; (+2/+1) at 0.34 eV; (+1/0) at 1.44 eV; (0/−1) at 1.64 eV.", "At a charge of −1, it has 3 Zn at 2.31 to 2.40 Å and 1 Se at 2.41 Å, and one Se atom has moved 1.6 Å away from it, and two Se have formed a bond of 2.87 Å. At a charge of 0, with one unpaired electron and 65% of the atoms' spin on one As and one Se, it has 3 Zn at 2.34 to 2.62 Å and 1 Se at 2.35 Å, and one Se atom has moved 1.3 Å away from it. At a charge of +1, it has 1 Zn at 2.32 Å and 2 Se at 2.42 to 2.46 Å, and one Zn atom has moved 1.1 Å away from it. At a charge of +3, it has 4 Se at 2.45 to 2.70 Å and 1 Zn at 2.99 Å, and one Zn atom has moved 2.9 Å away from it.", "The defect's own relaxation in HSE06 gained 0.01 eV at +3, 0.01 eV at +2, 0.01 eV at +1, 0.01 eV at 0, 0.02 eV at −1, 0.02 eV at −2 and 0.01 eV at −3.", "At a charge of 0 the defect can capture a hole from the valence-band top, which frees 1.53 eV. Its luminescence isn't settled, since in one parabola the forces would account for under half of the relaxation within the cell (as where a bond forms or breaks, or more rarely where one k-point sets the two states' unlike orientations apart in energy). The atoms then move, by 18.7 amu^½ Å in mass-weighted distance. Any error in HSE06's gap passes into these energies. The two charges' structures weren't found in matching places and orientations, and copies that are alike in the crystal can differ in energy in this supercell at its one k-point. So the final state was relaxed again from its copy nearest the initial structure, and ended 0.07 eV higher.", "At a charge of −3 at least one starting structure didn't settle, or moved atoms too far out for this cell, and is left out. The search stops at a charge of +3, though the defect may have more electrons to lose. So a level may be missing where the Fermi level is low.", "The charge 0 is stable by only 0.06 eV, which is within this method's error, so it may not be stable at all. HSE06 often makes so wide a gap too narrow, by a few tenths of an eV or, in the widest, by over 2 eV, so levels may lie further from one edge or both than is given, and one just inside the true gap may be missed."], "on DD-RSH-CAM": ["Our DFT code then relaxed the perfect cell and seven of the defect's structures in DD-RSH-CAM, on the same lattice. The perfect cell's atoms hardly moved. The valence-band top is the perfect cell's highest level, moved by DD-RSH-CAM's step from its k-point to the true top, and the gap of 3.1 eV is DD-RSH-CAM's by our DFT code. DD-RSH-CAM's share of exact exchange falls from 100% at short range to 16% at long range, which is the inverse of the crystal's electronic permittivity, and is half way between at 0.4 Å.", "At each structure's end our DFT code searched for a lower electronic state, with the net spin free. The atoms were held in that search, so it can miss a state that is lower only once they have moved. For the states that count it found none more than 0.03 eV lower.", "With r²SCAN, VASP also relaxed the states that are stable or nearly so in a larger supercell, of 128 atoms whose images lie 16.0 Å apart, and corrected them likewise. That changed their energies by −0.02 eV at +3, −0.05 eV at +2, −0.07 eV at +1, +0.07 eV at 0 and +0.02 eV at −1. DD-RSH-CAM wasn't run in that cell, and its energies at those charges are given the same changes. A still larger cell might move a level by up to as much again, either way. Any other charge takes the change of the nearest one that was repeated.", "As the Fermi level rises through the gap, the defect's charge goes from +3 to +1, then 0, then −1. (+3/+1) lies 0.65 eV above the valence-band top and 2.43 eV below the conduction-band bottom. It takes more than one electron at once, but there the charge +2 lies 0.06 eV higher, so near that a negative U isn't shown. (+1/0) lies 1.89 eV above the valence-band top and 1.19 eV below the conduction-band bottom. (0/−1) lies 1.96 eV above the valence-band top and 1.12 eV below the conduction-band bottom.", "Counting from the valence-band top, the study from r²SCAN's energies, in HSE06's gap of 2.4 eV, has (+3/+2) at 0.30 eV; (+2/+1) at 0.34 eV; (+1/0) at 1.44 eV; (0/−1) at 1.64 eV. That puts (+3/+2) 2.12 eV, (+2/+1) 2.08 eV, (+1/0) 0.98 eV and (0/−1) 0.78 eV below HSE06's conduction-band bottom.", "At a charge of −1, it has 3 Zn at 2.32 to 2.41 Å and 1 Se at 2.40 Å, and one Se atom has moved 1.6 Å away from it. At a charge of 0, with one unpaired electron and 66% of the atoms' spin on one As and one Se, it has 1 Se at 2.34 Å and 3 Zn at 2.36 to 2.64 Å, and one Se atom has moved 1.3 Å away from it. At a charge of +1, it has 1 Zn at 2.33 Å and 2 Se at 2.41 to 2.45 Å, and one Zn atom has moved 1.2 Å away from it. At a charge of +3, it has 4 Se at 2.44 to 2.73 Å, and one Zn atom has moved 2.9 Å away from it.", "The defect's own relaxation in DD-RSH-CAM gained 0.03 eV at +3, 0.04 eV at +2, 0.04 eV at +1, 0.03 eV at 0, 0.03 eV at −1, 0.03 eV at −2 and 0.02 eV at −3.", "At a charge of 0 the defect can capture a hole from the valence-band top, which frees 1.89 eV. Its luminescence isn't settled, since in one parabola the forces would account for under half of the relaxation within the cell (as where a bond forms or breaks, or more rarely where one k-point sets the two states' unlike orientations apart in energy). The atoms then move, by 19.0 amu^½ Å in mass-weighted distance. Any error in DD-RSH-CAM's gap passes into these energies. The two charges' structures weren't found in matching places and orientations, and copies that are alike in the crystal can differ in energy in this supercell at its one k-point. So the final state was relaxed again from its copy nearest the initial structure, and ended 0.08 eV higher.", "At a charge of −3 at least one starting structure didn't settle, or moved atoms too far out for this cell, and is left out. The search stops at a charge of +3, though the defect may have more electrons to lose. So a level may be missing where the Fermi level is low.", "The charge 0 is stable by only 0.04 eV, which is within this method's error, so it may not be stable at all."]}, "run_times": ["HSE06 single point, with a search for lower states, in our DFT code, 2 runs (54 to 55 atoms): 125 to 165 s each on 8 vCPUs (AMD EPYC, Intel Xeon).", "HSE06 relaxation, with a search for lower states, in our DFT code, 9 runs (54 to 55 atoms): 67 to 1,276 s each on 8 vCPUs (AMD EPYC, Intel Xeon).", "HSE06 band edges of the host in our DFT code (2 atoms): 4 s on 16 vCPUs (AMD EPYC).", "DD-RSH-CAM single point, with a search for lower states, in our DFT code, 2 runs (54 to 55 atoms): 171 to 207 s each on 8 vCPUs (AMD EPYC, Intel Xeon).", "DD-RSH-CAM relaxation, with a search for lower states, in our DFT code, 9 runs (54 to 55 atoms): 143 to 1,376 s each on 8 vCPUs (AMD EPYC, Intel Xeon).", "DD-RSH-CAM band edges of the host in our DFT code (2 atoms): 8 s on 16 vCPUs (AMD EPYC).", "HSE06 single point of a reference in our DFT code (2 atoms): 28 s on 8 vCPUs (AMD EPYC).", "r²SCAN single point, with a search for lower states, in our DFT code, 6 runs (54 to 55 atoms): 35 to 126 s each on 8 vCPUs (AMD EPYC, Intel Xeon).", "r²SCAN single point of a reference in our DFT code (2 atoms): 5 s on 8 vCPUs (AMD EPYC).", "G₀W₀ of the host in our DFT code (2 atoms): 6 s on 16 vCPUs (AMD EPYC).", "G₀W₀ of a doped supercell in our DFT code, 3 runs (55 atoms): 95 to 336 s each on 16 vCPUs (Intel Xeon)."]}